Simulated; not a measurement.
{"formula": "C17H21BrO", "space_group": "P2_1", "property": "spin–orbit splittings at the band edges", "method": {"name": "r²SCAN with spin–orbit coupling", "program": "dft", "known_error": "In our tests on 11 semiconductors with no atom heavier than tellurium, r²SCAN's split-off energies were typically 5% under the measured ones (in Carrier and Wei, arXiv:cond-mat/0403409), while its gaps are usually too narrow, and its spin splittings have had only one test against measurement (Sakano et al., arXiv:1205.3005)."}, "notes": ["The bands, and so the gap, were made self-consistent with spin–orbit coupling, with no atom moved.", "Coordinates of k are in the reciprocal axes of the conventional cell.", "The remaining notes are on the crystal's structure and ground state.", "In a crystal of molecules, the gap in r²SCAN+rVV10 was typically 35 to 45% narrower than by G₀W₀ in our tests."], "values": {"r²SCAN_gap_without_the_coupling_eV": 3.71, "r²SCAN_gap_with_the_coupling_eV": 3.71, "valence_top_at": "zone-boundary point k = (0.5, 0, −0.5)", "conduction_bottom_at": "Γ", "valence_spin_splitting_meV": 0, "valence_spin_splitting_coefficient_α_eV_Å": "under 0.05", "conduction_spin_splitting_meV": 0, "conduction_spin_splitting_coefficient_α_eV_Å": "under 0.05"}, "structure": {"cell": {"a": 4.548, "b": 9.705, "c": 16.263, "beta": 91.14}, "sites": [["C", "2a", 0.0061, 0, 0.3349], ["C", "2a", 0.0312, 0.7634, 0.1461], ["C", "2a", 0.0444, 0.8714, 0.2854], ["C", "2a", 0.0521, 0.3536, 0.9955], ["C", "2a", 0.0874, 0.3784, 0.8], ["C", "2a", 0.0803, 0.5053, 0.3078], ["C", "2a", 0.1216, 0.2555, 0.9364], ["C", "2a", 0.1202, 0.3622, 0.4357], ["C", "2a", 0.185, 0.7572, 0.3109], ["C", "2a", 0.1888, 0.6284, 0.259], ["C", "2a", 0.186, 0.3534, 0.073], ["C", "2a", 0.2409, 0.6159, 0.4401], ["C", "2a", 0.2466, 0.4839, 0.3891], ["C", "2a", 0.3312, 0.1555, 0.9557], ["C", "2a", 0.3499, 0.7399, 0.3911], ["C", "2a", 0.3912, 0.2513, 0.0907], ["C", "2a", 0.4671, 0.1527, 0.0332], ["H", "2a", 0.0347, 0.4785, 0.8274], ["H", "2a", 0.0145, 0.6348, 0.4595], ["H", "2a", 0.1137, 0.8785, 0.5529], ["H", "2a", 0.1134, 0.931, 0.0186], ["H", "2a", 0.0932, 0.4129, 0.2696], ["H", "2a", 0.1104, 0.0874, 0.3043], ["H", "2a", 0.1526, 0.0231, 0.6801], ["H", "2a", 0.094, 0.9929, 0.3975], ["H", "2a", 0.1275, 0.4304, 0.1181], ["H", "2a", 0.2285, 0.5253, 0.6617], ["H", "2a", 0.14, 0.2666, 0.4007], ["H", "2a", 0.2313, 0.3479, 0.4952], ["H", "2a", 0.2663, 0.7833, 0.1361], ["H", "2a", 0.3286, 0.3732, 0.7983], ["H", "2a", 0.3399, 0.8335, 0.428], ["H", "2a", 0.3746, 0.6033, 0.4965], ["H", "2a", 0.387, 0.078, 0.9105], ["H", "2a", 0.417, 0.6089, 0.2395], ["H", "2a", 0.3703, 0.5745, 0.9519], ["H", "2a", 0.4766, 0.4606, 0.3754], ["H", "2a", 0.4167, 0.2238, 0.6226], ["O", "2a", 0.0024, 0.6356, 0.1876], ["Br", "2a", 0.4262, 0.7466, 0.8028]], "relaxed_in": "r²SCAN+rVV10", "starting_structure": "a measured one from the Crystallography Open Database"}, "ground_state": {"method": "r²SCAN+rVV10", "program": "dft", "energy_above_hull_meV_per_atom": 135, "magnetic_order": "none"}, "notes_on_the_results": {"notes": ["Without the coupling, neither edge is a threefold level that lies clear of the other bands, so no split-off energy is given.", "Spins at the valence edge: the band's two branches lie within 1 meV of each other. Near the zone-boundary point k = (0.5, 0, −0.5) they have no splitting that is linear in k, or one with a coefficient under 0.05 eV Å. The fit gives about 0.005, which is too small to be resolved here.", "Spins at the conduction edge: the band's two branches lie within 1 meV of each other. Near Γ they have no splitting that is linear in k, or one with a coefficient under 0.05 eV Å. The fit gives about 0.010, which is too small to be resolved here.", "The remaining notes are on the crystal's structure and ground state.", "Its volume ends 8% smaller than in the measured structure from which it began. The calculation leaves out thermal and zero-point expansion."]}, "run_times": {"this_property": ["r²SCAN single point, 2 runs (80 atoms): 12 s (16 k-points) and 31 s (60 k-points) on 16 vCPUs (Intel Xeon).", "r²SCAN single point with band energies, 2 runs (80 atoms, 16 k-points): 24 s (bands at 26 k-points) and 57 s (bands at 55 k-points) on 16 vCPUs (Intel Xeon).", "r²SCAN+SOC single point with band energies (80 atoms, 16 k-points, with a search for the band edges over many further k-points): 5.1 min on 16 vCPUs (Intel Xeon).", "Together these used 1.9 vCPU-hours."]}}